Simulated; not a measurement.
{"formula": "RhPd3", "space_group": "I4/mmm", "property": "magnetocrystalline anisotropy and orbital moments", "method": {"name": "r²SCAN with spin–orbit coupling, in the projected form, by second variation, summed by tetrahedra", "program": "dft", "known_error": "On 20 ferromagnetic metals in our tests, given their measured structures and orders, it had the measured easy direction for 16 and the anisotropy constant within a factor of two for 10, but another order can reverse its sign. r²SCAN has no unique form for spins that can tilt. On 60 random magnets with small cells, in the DFT code but with smearing, older PAW data and coarser k-meshes, the spin–orbit part in its multicollinear form, which we trust less, differed from the projected form's by a median of 21%, and had the other sign for 6. In the projected form, second variation came within 10% of self-consistent runs for 56 of the 58 of those that had both."}, "notes": ["The anisotropy field is 2K/M, the magnetic hardness is √(K/μ₀M²), and the bound on the energy product is for a coercivity as large as that field.", "The anisotropy is for 0 K, and includes the dipolar energy. We haven't tested the orbital moments against measurements.", "An element's sites are numbered as they come in the structure.", "The remaining notes are on the crystal's structure and ground state.", "r²SCAN can give a metal moments that are too large, or that the real one lacks, and can choose the wrong order."], "caution": "The crystal's structure or ground state is in some doubt; see the notes after the results.", "structure": {"cell": {"a": 3.875, "c": 7.867}, "sites": [["Rh", "2a", 0, 0, 0], ["Pd", "2b", 0, 0, 0.5], ["Pd", "4d", 0, 0.5, 0.25]], "relaxed_in": "r²SCAN", "starting_structure": "a calculated one from the Materials Project"}, "values": {"anisotropy_constant_MJ_per_m3": 1.36, "anisotropy_energy_meV_per_magnetic_atom": 0.5, "easy_axis": "c", "direction_is_clear_of_the_k_point_error": true, "anisotropy_field_T": 6.6, "magnetic_hardness_parameter": 2.51, "bound_on_the_energy_product_kJ_per_m3": 54, "spin_magnetisation_T": 0.52, "orbital_moments_μB": {"spins along c": {"Rh": 0.115, "Pd1": 0.046, "Pd2": 0.052}, "spins along a": {"Rh": 0.11, "Pd1": 0.045, "Pd2": 0.05}}}, "ground_state": {"method": "r²SCAN", "program": "dft", "energy_above_hull_meV_per_atom": 58, "magnetic_order": "ferromagnetic"}, "notes_on_the_results": {"notes": ["Spin–orbit coupling is added to the collinear state by second variation. In r²SCAN the spin moments within atomic spheres are Rh 1.33, Pd1 0.42, Pd2 0.50 μB. The magnetic atoms are taken to be those of Rh.", "The easy axis is c. Spins at right angles to it, along a, cost 0.50 meV per magnetic atom more, so K = 1.36 MJ/m³, to within about 0.08 from the k-points and how they are summed.", "In meV per magnetic atom, the energy along a less that along c is made of +0.49 from spin–orbit coupling in second variation with smearing, +0.00 from removing the smearing and +0.00 from the dipolar fields between the atoms (without a sample's shape). Half the change in each element's spin–orbit energy is Rh +0.82, Pd −0.35. That splits what two elements cause together equally between them, and would add up to the first part if second order were exact.", "Orbital moments are means over a site's atoms, projected on orthogonalised (Löwdin) atomic orbitals, in second variation, and positive where parallel to the atom's spin.", "The dipolar part is summed over the spin density of the run without spin–orbit coupling. It leaves out each atom's field on itself, taking an atom to be all the points that lie nearest to it.", "In its projected form, r²SCAN sees the spin density only along the direction that is being tested, so a tilt of the spins away from that direction has no exchange field.", "The finest k-mesh has 16,200 points. The directions' energies are summed on it by tetrahedra, which have no smearing but converge more slowly with the k-mesh. The density, the spin and orbital moments and the elements' shares have a Gaussian smearing of 0.1 eV. The PAW data and the cutoff, of 495 eV, are the defaults of the DFT code.", "The remaining notes are on the crystal's structure and ground state.", "Learned potentials relaxed some other structures of this formula and put them higher, and DFT didn't calculate them, so one may still be lower.", "The ground state leaves out spin–orbit coupling, which is strong on Rh, and can change or remove the moments, and with them the order and any gap."]}, "run_times": {"this_property": ["r²SCAN single point (4 atoms, 600 k-points, spin-polarised): 7 s on 4 vCPUs (Intel Xeon).", "NumPy and SciPy, dipolar sum over the spin density: 1 s on 4 vCPUs (Intel Xeon).", "r²SCAN single point with force-theorem magnetic anisotropy, continued from the converged state, 2 runs (4 atoms, 600 k-points, spin-polarised): 59 s (4,800-point k-mesh for the non-self-consistent bands) and 2.0 min (16,200-point k-mesh for the non-self-consistent bands) on 4 vCPUs (Intel Xeon).", "Together these used 12 vCPU-minutes."]}}